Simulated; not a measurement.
{"formula": "Rb2MnI2Cl4", "space_group": "I4/mmm", "property": "electric field gradients and quadrupole couplings", "method": {"name": "r²SCAN+U+rVV10 (U = 1.7 eV on Mn)", "program": "dft", "known_error": "In our tests on 74 crystals, none a known magnet or with a U, 83 quadrupole couplings lay typically 10% from the measured ones, but small ones can be far off, and in four salts with nearly degenerate d orbitals Fe's Mössbauer splittings were mostly 1.6 to 3 times too large."}, "notes": ["The gradients are for atoms at rest. Vzz is the tensor's principal value of largest size. A coupling is the size of eQVzz/h, for the isotope's tabulated quadrupole moment Q (Stone, IAEA, INDC(NDS)-0833, 2021).", "Spin–orbit coupling is left out, which can move the gradients at and beside I. In our tests it moved some heavy elements' by next to nothing, and Bi's in Bi₂Se₃ by over half.", "The gradients are those of the magnetic state, whose order, uneven filling of the orbitals or slight distortion can give a site a gradient or an asymmetry that the structure's symmetry forbids. Where it makes a site's atoms differ, the largest is given. An NQR line leaves out the hyperfine field of that order, which would split it.", "The remaining notes are on the crystal's structure and ground state.", "In our tests on five chlorides and bromides, the gap in r²SCAN with a U was up to 1.5 eV too narrow.", "With spin–orbit coupling a gap in r²SCAN+U+rVV10 is usually too narrow, so it needn't be nearer the real one than the gap without.", "r²SCAN+U+rVV10 can choose the wrong magnetic order, or give one to a crystal that really has none."], "caution": "The crystal's structure or ground state is in some doubt; see the notes after the results.", "values": {"sites": {"Rb": {"Vzz_1e21_V_per_m2": 1.47, "asymmetry": 0.0, "isotope": "87Rb", "quadrupole_coupling_size_MHz": 4.74, "highest_NQR_line_MHz": 2.37}, "Mn": {"Vzz_1e21_V_per_m2": 3.18, "asymmetry": 0.0, "isotope": "55Mn", "quadrupole_coupling_size_MHz": 25.3, "highest_NQR_line_MHz": 7.6}, "I": {"Vzz_1e21_V_per_m2": 78.7, "asymmetry": 0.0, "isotope": "127I", "quadrupole_coupling_size_MHz": 1309, "highest_NQR_line_MHz": 393}, "Cl": {"Vzz_1e21_V_per_m2": 14.4, "asymmetry": 0.08, "Vzz_axis": "at right angles to c (towards a neighbouring Mn)", "isotope": "35Cl", "quadrupole_coupling_size_MHz": 28.5, "highest_NQR_line_MHz": 14.3}}}, "structure": {"cell": {"a": 7.813, "c": 9.06}, "sites": [["Rb", "4d", 0, 0.5, 0.25], ["Mn", "2a", 0, 0, 0], ["I", "4e", 0, 0, 0.3234], ["Cl", "8h", 0.2064, 0.2064, 0]], "relaxed_in": "r²SCAN+U+rVV10 (U = 1.7 eV on Mn)", "starting_structure": "a calculated one from the Alexandria database"}, "ground_state": {"method": "r²SCAN+U+rVV10", "program": "dft", "energy_above_hull_meV_per_atom": 132, "magnetic_order": "ferromagnetic"}, "notes_on_the_results": {"notes": ["Among the atoms of Cl, Vzz lies along 2 different directions.", "By Löwdin's projections, Cl's p orbital along the axis of Vzz holds 1.68 electrons, and the two across it 1.94 each on average. These counts move charge from anions to cations, so they compare only between sites with like neighbours, and to about 0.03 electron. In our tests such counts followed large changes of a gradient, but not always those of about 10%.", "The remaining notes are on the crystal's structure and ground state.", "The crystal's relaxation moved far from the starting structure.", "The electrons with a U may settle in several states, and this is the lowest that a search found in this cell."]}, "run_times": {"this_property": ["r²SCAN+U+rVV10 single point with electric field gradients (9 atoms, 128 k-points, spin-polarised): 70 s on 4 vCPUs (Intel Xeon).", "r²SCAN+U+rVV10 single point (9 atoms, 128 k-points, spin-polarised): 73 s on 4 vCPUs (Intel Xeon).", "Together these used 9.5 vCPU-minutes."]}}